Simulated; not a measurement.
{"formula": "SrIr2Sn2", "space_group": "I4/mmm", "property": "plasma frequency and Fermi velocity", "method": {"name": "r²SCAN", "program": "The DFT code and BoltzTraP2 26.3.1", "known_error": "In our tests on 28 metals, its plasma frequencies missed the measured ones by 13% in the median and were mostly too high, most of all in the magnets Fe and FeSn, at 1.7 and 2.6 times the measured."}, "notes": ["BoltzTraP2 interpolated the bands from 399 irreducible k-points. The sums over the Fermi surface are at 300 K, without spin–orbit coupling. The plasma frequency is Drude's, unscreened. All electrons are taken to have one mean free path λ, which isn't calculated. Correlations that make electrons heavier are left out."], "values": {"plasma_frequency_eV": 4.86, "rms_fermi_velocity_1e5_m_per_s": 5.77, "resistivity_times_mean_free_path_1e-16_ohm_m2": 13.0, "lowest_plasma_frequency_eV": 4.66, "highest_plasma_frequency_eV": 5.25, "resistivity_times_mean_free_path_along_best_axis_1e-16_ohm_m2": 12.0, "resistivity_times_mean_free_path_along_worst_axis_1e-16_ohm_m2": 13.7}, "structure": {"cell": {"a": 4.519, "c": 10.933}, "sites": [["Sr", "2a", 0, 0, 0], ["Ir", "4e", 0, 0, 0.3871], ["Sn", "4d", 0, 0.5, 0.25]], "relaxed_in": "r²SCAN", "starting_structure": "a calculated one from the Open Quantum Materials Database"}, "ground_state": {"method": "r²SCAN", "program": "dft", "energy_above_hull_meV_per_atom": 62, "magnetic_order": "none"}, "notes_on_the_results": {"notes": ["The plasma frequency is 4.66 eV in the ab plane and 5.25 along c, with a root mean square of 4.86. On their own k-mesh, these sums have 0.61 states per eV and atom at the Fermi level.", "The resistivity times λ is 13.7 × 10⁻¹⁶ Ω m² in the ab plane and 12.0 along c, with a harmonic mean of 13.0.", "The remaining notes are on the crystal's structure and ground state.", "The crystal lies 62 meV per atom above another structure of this formula, one from OQMD in space group P4/nmm."]}, "run_times": {"this_property": ["r²SCAN single point with band energies, 4 runs (5 atoms, 400 k-points): from 10 s (bands at 66 k-points) to 69 s (bands at 320 k-points) on 4 vCPUs (Intel Xeon), summing to 2.0 min.", "r²SCAN single point with band energies (5 atoms, 400 k-points, bands at 399 k-points): 4 s on 16 vCPUs (AMD EPYC).", "BoltzTraP2, band interpolation and Boltzmann transport, 3 runs (5 atoms, 5 bands): from 7 s (66 irreducible k-points) to 11 s (399 irreducible k-points) on 4 vCPUs (AMD EPYC), summing to 26 s.", "Together these used 11 vCPU-minutes."]}}